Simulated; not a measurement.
{"formula": "La2Ni4AgGe3", "space_group": "P-4m2", "property": "Bader charges", "method": {"name": "r²SCAN, with Bader's analysis of the density", "program": "our DFT code", "known_error": "In our tests on over 100 crystals, our DFT code's and VASP's mean charges of an element differed by 0.01 e in the median, and by about 0.3 e at most, in perchlorates, where our DFT code's match a calculation with all the electrons."}, "notes": ["Sites are numbered by element in the order of the structure's list, and are given only where an element's atoms differ by 0.05 e or more.", "A Bader charge is not an oxidation state: in a salt it's usually smaller, and in an alloy it also counts how the atoms share the space.", "Our own script averages the atoms' charges, and gives any maximum of the density on a bond between two like atoms of a non-metal or metalloid to those atoms.", "Electrons between the atoms, as in an electride, count as an atom's unless the density has a maximum there."], "values": {"mean_charges_e": {"La": 1.56, "Ni": -0.37, "Ag": -0.34, "Ge": -0.44}, "charges_of_unlike_sites_e": {"Ni1": -0.32, "Ni2": -0.34, "Ni3": -0.4}, "mean_basin_volumes_Å3": {"La": 20.7, "Ni": 14.8, "Ag": 18.3, "Ge": 18.5}}, "structure": {"cell": {"a": 4.242, "c": 9.697}, "sites": [["La", "2g", 0, 0.5, 0.2456], ["Ni", "1a", 0, 0, 0], ["Ni", "1b", 0.5, 0.5, 0], ["Ni", "2g", 0, 0.5, 0.6373], ["Ag", "1c", 0.5, 0.5, 0.5], ["Ge", "1d", 0, 0, 0.5], ["Ge", "2g", 0, 0.5, 0.8803]], "relaxed_in": "r²SCAN", "starting_structure": "a calculated one from the Alexandria database"}, "ground_state": {"method": "r²SCAN", "program": "our DFT code", "energy_above_hull_meV_per_atom": 39, "magnetic_order": "none"}, "run_times": {"this_property": ["Our DFT code, r²SCAN single point with Bader charges (10 atoms, 486 k-points): 60 s on 4 vCPUs (AMD EPYC)."]}}